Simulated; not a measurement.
{"formula": "Y3As2S", "space_group": "Immm", "property": "relaxed structure and formation energy", "method": {"name": "r²SCAN", "program": "dft", "known_error": "On compounds other than oxides and halides in our tests, it missed measured formation enthalpies by 0.06 eV per atom and volumes by 1.6% on average. Its competing phases and elements may have used one too. Put on one zero, their energies agreed within 0.13 meV per atom in nine of ten, but about one magnetic run in fifty ended in another state."}, "notes": ["A learned potential took the relaxation's first steps, and DFT finished it. No distortion of lower symmetry was looked for, except any that an order of spins or orbitals brings, so the crystal may be unstable against one.", "The hull is built from a list of measured and predicted phases of these elements, in the same method. Most of those were relaxed by a learned potential and then loosely by DFT, which in a few left the potential's cell as it was.", "In our tests the cohesive energies of 22 transition metals missed by 0.4 eV per atom on average, and a compound carries its elements' errors in proportion.", "The states at the Fermi level are averaged over about 0.1 eV.", "A label such as Y1 counts that element's sites, in the structure's order.", "The formation energy is relative to hcp Y (ferromagnetic in r²SCAN, unlike the real metal; the moments lower that metal by about 40 meV per Y atom), black As (not its usual form) and orthorhombic S₈.", "Our list of phases has no other structure of this formula, so none was compared."], "values": {"formation_energy_eV_per_atom": -2.009, "energy_above_hull_meV_per_atom": 0, "cohesive_energy_eV_per_atom": 5.52, "band_gap_eV": 0.0, "states_at_fermi_level_per_eV_per_atom": 0.25, "unenhanced_sommerfeld_coefficient_mJ_per_K2_per_mol_of_atoms": 0.58, "density_g_per_cm3": 5.28, "volume_Å3_per_atom": 23.52, "magnetic_order": "none", "dimensions_of_bonding": 3, "is_polar": false, "nearest_neighbours_Å": {"Y–As": 2.86, "Y–S": 2.86}, "neighbours": {"Y1": "4 As at 2.86 Å and 2 S at 2.86 Å [YAs₄S₂ octahedron]", "Y2": "4 As at 2.86 Å and 2 S at 2.87 Å [YAs₄S₂ octahedron]", "As": "6 Y at 2.86 Å", "S": "6 Y (2 at 2.86 and 4 at 2.87 Å)"}, "lowest_mixture_of_other_formulas": [{"formula": "Y4As3S", "space_group": "I4/mmm", "share_of_atoms": 0.667, "formation_energy_eV_per_atom": -1.969, "structure_is_from": "Alexandria"}, {"formula": "Y2AsS", "space_group": "R-3m", "share_of_atoms": 0.333, "formation_energy_eV_per_atom": -2.073, "structure_is_from": "the Materials Project"}], "energy_above_that_mixture_meV_per_atom": -5}, "structure": {"cell": {"a": 4.057, "b": 5.728, "c": 12.144}, "sites": [["Y", "2a", 0, 0, 0], ["Y", "4i", 0, 0, 0.3329], ["As", "4j", 0.5, 0, 0.1665], ["S", "2d", 0.5, 0, 0.5]], "relaxed_in": "r²SCAN", "before_relaxation": {"source": "a calculated one from the Alexandria database", "space_group": "Immm", "cell": {"a": 4.069, "b": 5.753, "c": 12.146}, "sites": [["Y", "2a", 0, 0, 0], ["Y", "4i", 0, 0, 0.3339], ["As", "4j", 0.5, 0, 0.1669], ["S", "2d", 0.5, 0, 0.5]]}}, "notes_on_the_results": {"notes": ["Through its 4 As and 2 S, each Y shares edges with 12 Y, and corners with 6 Y (Y–As/S–Y 180°).", "The relaxed crystal is itself among the listed phases, one from Alexandria.", "No lower state came from starting with parallel spins."]}, "run_times": {"relaxation_and_ground_state": ["The learned potential PET-MAD, first guess at the structure, which DFT may not use (6 atoms): 13 s on 4 vCPUs (AMD EPYC).", "r²SCAN single point, 5 runs (6 atoms): from 4 s (64 k-points, spin-polarised) to 15 s (240 k-points, spin-polarised, light settings) on 4 vCPUs, summing to 42 s.", "r²SCAN relaxation (6 atoms, 243 k-points, 4 steps): 13 s on 4 vCPUs (AMD EPYC).", "r²SCAN single point with band energies (6 atoms, 320 k-points, bands at 249 k-points): 13 s on 4 vCPUs (AMD EPYC 9R45).", "Together these used 5.4 vCPU-minutes."]}}